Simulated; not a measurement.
{"formula": "Mg6Pd5Bi", "space_group": "Immm", "property": "orbital make-up of the electronic states", "method": {"name": "r²SCAN, with Löwdin's projections of the states", "program": "our DFT code", "known_error": "In our tests on 61 crystals, our DFT code and VASP agreed within 0.05 eV on a centre and 1 point on a share nine times in ten, but another choice of orbitals often changes a share by 10 to 60% of itself, and typically moves a centre by 0.1 eV, or by 0.3 for an early metal's d and 0.7 for a metal's p."}, "notes": ["Our DFT code projects the states on free atoms' orbitals, made orthogonal by Löwdin's method, and our own script averages over energy, so counts and shares are approximate.", "A shell's centre is the mean energy of the middle 80% of its filled states, over all its element's atoms, and its marks are the means around their 10% and 90% points. Its count includes its share of the bonds, so a formally empty shell has one too.", "Energies are from the Fermi level, and states are counted down to −12 eV, or −17 for Bi 6s and Bi 6p. A shell may have gaps between its marks, so its centre is a mean and needn't be a level. Weight in a distant band can pull a mark far out, and the centre too.", "Densities of states are of both spins, and are converged to about 5%, except beside narrow peaks and in dips. Those at the Fermi level are averaged over about 0.1 eV, so beside a steep edge they take in its tail.", "These states are calculated without spin–orbit coupling, which would split Bi 6p."], "caution": "Some of these results are doubtful; see the notes after them.", "structure": {"cell": {"a": 4.459, "b": 6.859, "c": 13.483}, "sites": [["Mg", "4g", 0, 0.2165, 0], ["Mg", "8l", 0, 0.2676, 0.3254], ["Pd", "2b", 0, 0.5, 0.5], ["Pd", "4i", 0, 0, 0.1696], ["Pd", "4j", 0.5, 0, 0.3355], ["Bi", "2c", 0.5, 0.5, 0]], "relaxed_in": "r²SCAN", "starting_structure": "a calculated one from the Alexandria database"}, "values": {"filled_shells": {"Pd 4d": {"electrons_per_atom": 9.7, "centre_eV": -3.05, "lower_mark_eV": -4.2, "upper_mark_eV": -2.0}, "Bi 6s": {"electrons_per_atom": 1.9, "centre_eV": -11.45, "lower_mark_eV": -12.2, "upper_mark_eV": -4.2}, "Bi 6p": {"electrons_per_atom": 4.3, "centre_eV": -3.53, "lower_mark_eV": -5.9, "upper_mark_eV": -0.8}}, "states_at_the_fermi_level_per_eV_per_atom": 0.29, "mean_states_per_eV_per_atom_in_ranges_from_the_fermi_level": {"−1.5 to 0 eV": 0.35, "−0.3 to 0 eV": 0.31, "0 to 0.3 eV": 0.3, "0 to 1.5 eV": 0.28}, "shares_at_the_fermi_level_percent": {"Pd 4d": 20, "Bi 6p": 11, "Bi 6s": 1, "the rest": 67}, "states_at_the_fermi_level_per_eV_per_atom_of_its_element": {"Pd 4d": 0.14, "Bi 6s": 0.031, "Bi 6p": 0.4}}, "ground_state": {"method": "r²SCAN", "program": "our DFT code", "energy_above_hull_meV_per_atom": 65, "magnetic_order": "none"}, "notes_on_the_results": {"notes": ["Within 1.5 eV of the Fermi level the density of states, per eV and atom and averaged over about 0.1 eV, is highest (0.38) at −0.95 eV. Within 1.5 eV of the Fermi level it is lowest (0.25) at +0.45 eV.", "The rest of the states lies in shells that aren't named, such as most elements' outer s, or in no orbital, as between the atoms. At the Fermi level it is so large that the named shells are a poor description. Most metals' empty p shells aren't projected on, so their neighbours' counts and shares take in part of that weight."]}, "run_times": {"this_property": ["Our DFT code, r²SCAN single point with density of states (12 atoms, 9×9×9 k-mesh, 16×16×16 k-mesh for the density of states): 59 s on 16 vCPUs (AMD EPYC)."]}}